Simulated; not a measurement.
{"formula": "Ti6MoAl3", "space_group": "P2_1/m", "property": "altermagnetism and spin splitting", "method": {"name": "r²SCAN", "program": "dft", "known_error": "Its classing of a given order agreed with a second analysis for all 137 antiferromagnets in our tests, so it is as sure as the calculated order and structure."}, "notes": ["The remaining notes are on the crystal's structure and ground state.", "r²SCAN can give a metal moments that are too large, or that the real one lacks, and can choose the wrong order."], "caution": "The crystal's structure or ground state is in some doubt; see the notes after the results.", "structure": {"cell": {"a": 7.682, "b": 4.597, "c": 9.806, "beta": 109}, "sites": [["Ti", "2e", 0.0424, 0.25, 0.4128], ["Ti", "2e", 0.2632, 0.25, 0.0108], ["Ti", "2e", 0.3487, 0.25, 0.3163], ["Ti", "2e", 0.4277, 0.25, 0.6162], ["Ti", "2e", 0.6418, 0.25, 0.2008], ["Ti", "2e", 0.8401, 0.25, 0.8171], ["Mo", "2e", 0.5482, 0.25, 0.8993], ["Al", "2e", 0.1396, 0.25, 0.718], ["Al", "2e", 0.7338, 0.25, 0.5198], ["Al", "2e", 0.9498, 0.25, 0.1128]], "relaxed_in": "r²SCAN", "starting_structure": "a calculated one from the Alexandria database"}, "values": {"is_altermagnet": false, "largest_spin_moment_within_a_sphere_μB": 1.03}, "ground_state": {"method": "r²SCAN", "program": "dft", "energy_above_hull_meV_per_atom": 45, "magnetic_order": "antiferromagnetic"}, "notes_on_the_results": {"notes": ["In the calculated order, spins are opposed in all of the Ti3–Ti3 pairs at 4.27 Å and in none at 4.60 Å. An element's sites are numbered as they come in the structure. The real crystal's pattern can be another.", "It isn't an altermagnet, since a translation takes one spin's atoms to the other's, which makes the two spins' bands the same at every k-point. None of the orders that were searched is one.", "The remaining notes are on the crystal's structure and ground state.", "Against the structure on which the magnetic orders were first compared, the lowest one's relaxation strains the crystal by up to 1.5% and shifts atoms by up to 0.12 Å."]}}